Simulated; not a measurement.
{"formula": "Tl2IrI2Br4", "space_group": "C2/m", "property": "effective masses", "method": {"name": "r²SCAN+rVV10 without spin–orbit coupling or phonons, as the bare bands' conductivity masses, averaged over each edge's carriers at 300 K", "program": "The DFT code and BoltzTraP2 26.3.1", "known_error": "We have no test on magnets, whose masses depend strongly on the functional."}, "notes": ["The layers lie in the ab plane.", "A carrier's mass is the harmonic mean over directions.", "The distance to the next band is the least at one k-point, among the states within 0.1 eV of the edge.", "The masses are averaged over magnetic domains.", "Spin–orbit coupling on its heavy atoms can change the masses markedly.", "The moments are held in their order, which a real crystal may have lost at 300 K. Another order, even of nearly the same energy, can halve or double a heavy mass.", "The magnetic cell is 4 times as large as the crystal's primitive cell. That folds the bands, so the next band can be the same one, brought from another wavevector.", "The remaining notes are on the crystal's structure and ground state.", "The ground state's band edges weren't searched for again with spin–orbit coupling, so its gap with that may be too wide. The ground state's two gaps alone don't show whether spin–orbit coupling has inverted the bands.", "r²SCAN+rVV10 can choose the wrong magnetic order, or give one to a crystal that really has none."], "caution": "Some of these results are doubtful; see the notes after them.", "values": {"electron_mass_mₑ": 1.6, "electron_masses_by_direction_mₑ": {"at 13° from [101]": 1.1, "at 20° from [10−1]": 1.9, "along b": 2.4}, "electron_mass_within_layers_mₑ": 1.7, "electron_density_of_states_mass_mₑ": 2.2, "effective_density_of_conduction_states_at_300_K_per_cm3": 8e+19, "distance_to_the_next_conduction_band_of_its_spin_eV": 0.01, "hole_mass_mₑ": 1.4, "hole_masses_by_direction_mₑ": {"along b": 0.69, "at 3° from the normal to the ab plane": 1.4, "at 3° from a": 13}, "hole_mass_within_layers_mₑ": 1.3, "hole_density_of_states_mass_mₑ": 2.8, "effective_density_of_valence_states_at_300_K_per_cm3": 1.2e+20, "distance_to_the_next_valence_band_of_its_spin_eV": 0.0}, "structure": {"cell": {"a": 11.938, "b": 7.286, "c": 6.504, "beta": 96.29}, "sites": [["Tl", "4i", 0.3717, 0, 0.2473], ["Ir", "2a", 0, 0, 0], ["I", "4i", 0.1131, 0, 0.6759], ["Br", "8j", 0.1252, 0.2463, 0.1672]], "relaxed_in": "r²SCAN+rVV10", "starting_structure": "a calculated one from the Alexandria database"}, "ground_state": {"method": "r²SCAN+rVV10", "program": "dft", "energy_above_hull_meV_per_atom": 47, "magnetic_order": "antiferromagnetic"}, "notes_on_the_results": {"notes": ["The gap of these bands, 0.18 eV, is well under HSE06's, 0.78, so their edges may be other states than the real ones, or have other shapes.", "The remaining notes are on the crystal's structure and ground state.", "In its magnetic order, a distortion strains the crystal by up to 0.3% and shifts atoms by up to 0.02 Å, which is averaged out in the structure that is given.", "In r²SCAN+rVV10, a gap as narrow as this crystal's is often half the real one, or less."]}, "run_times": {"this_property": ["r²SCAN+rVV10 single point with band energies, 9 runs (36 atoms, 96 k-points, spin-polarised): from 97 s (bands at 20 k-points) to 7.5 min (bands at 160 k-points) on 16 vCPUs (Intel Xeon), summing to 48 min.", "BoltzTraP2, band interpolation and Boltzmann transport (36 atoms, 24 bands, 465 irreducible k-points): 20 s on 4 vCPUs (AMD EPYC).", "Together these used 13 vCPU-hours."]}}